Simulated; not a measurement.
{"series": "decomposition of an adsorbed fragment, as the crystal changes (reaction: PH₂* → PH* + H*; face: (110); cover of the other sites: none; site: two bonded surface atoms; other atom's group: H)", "what_changes": "the crystal", "about": "These values are gathered from the members' own records, and the series may have further members that aren't given here. A pair of members is compared in the methods that have both. The methods disagree on it if two put it in opposite orders, each by more than any stated margin, and it's otherwise too close to tell if one is within that margin. Signs are counted likewise. A percentage is null where the mean size is within the margin. Agreement between methods doesn't show that they're right.", "quantities": [{"quantity": "the reaction energy, in eV", "methods_and_checks": ["Plane-wave PAW DFT on slabs in VASP 6.6.1, with no zero-point terms. A learned potential proposed the structures, r²SCAN+rVV10 converged them, and any other method is a single point on those. This sort of step missed our check against measurements. Against a barrier that we estimated from the measured lifetime of SiH₃ on Si(001) and an assumed prefactor, with zero-point terms added and the lowest of our mechanisms, r²SCAN+rVV10 was 0.34 eV too low (36% of its size). On the same structures the error was 0.34 eV (37%) in HSE06-D3(BJ), 0.53 eV (56%) in rev-vdW-DF2, 0.40 eV (43%) in RPBE. These checks, and any counts of repeated searches, are from calculations in our DFT code, another code. On our DFT code's structures for 81 cases, VASP's barriers and energies differed from that code's by a mean 0.016 eV in r²SCAN+rVV10 (1.4% of their mean size), by 0.009 eV or less in HSE06-D3(BJ) and RPBE (under 1%), and by 0.031 eV in rev-vdW-DF2 (3%). In the 38 quickest of 64 cases that were repeated whole, r²SCAN+rVV10's values differed by a median 0.013 eV (1%). But three of those searches ended with another path or site, and had values up to fourfold, or 1.5 eV, apart. RPBE has no dispersion term, so can put a state that dispersion binds, as it does a large adsorbed molecule, far too high. The methods' agreement is therefore also counted without it."], "members": [{"member": "AlAs, at two bonded surface atoms (Al–PH₂ and As–H)", "note": "Its own record lists a doubt.", "r²SCAN+rVV10": 0.26, "HSE06-D3(BJ)": 0.25, "rev-vdW-DF2": 0.16, "RPBE": 0.32}, {"member": "GaP, at two bonded surface atoms (Ga–PH₂ and P–H)", "r²SCAN+rVV10": 0.17, "HSE06-D3(BJ)": 0.18, "rev-vdW-DF2": 0.1, "RPBE": 0.23}], "agreement": {"margin": 0.03, "all methods but RPBE": {"on_each_member's_sign": {"agree": 2, "disagree": 0}, "on_each_pair's_order": {"agree": 1, "disagree": 0}}, "all methods": {"on_each_member's_sign": {"agree": 2, "disagree": 0}, "on_each_pair's_order": {"agree": 1, "disagree": 0}}, "HSE06-D3(BJ) against r²SCAN+rVV10": {"on_each_member's_sign": {"agree": 2, "disagree": 0}, "on_each_pair's_order": {"agree": 1, "disagree": 0}, "mean_difference": 0.0, "mean_absolute_difference_as_percent_of_the_mean_size": 4.7, "mean_absolute_difference_in_changes_between_members_as_percent_of_their_mean_size": 22.2}, "rev-vdW-DF2 against r²SCAN+rVV10": {"on_each_member's_sign": {"agree": 2, "disagree": 0}, "on_each_pair's_order": {"agree": 1, "disagree": 0}, "mean_difference": -0.085, "mean_absolute_difference_as_percent_of_the_mean_size": 39.5, "mean_absolute_difference_in_changes_between_members_as_percent_of_their_mean_size": 33.3}, "RPBE against r²SCAN+rVV10": {"on_each_member's_sign": {"agree": 2, "disagree": 0}, "on_each_pair's_order": {"agree": 1, "disagree": 0}, "mean_difference": 0.06, "mean_absolute_difference_as_percent_of_the_mean_size": 27.9, "mean_absolute_difference_in_changes_between_members_as_percent_of_their_mean_size": 0.0}}}]}